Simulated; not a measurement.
{"formula": "EuLu2O4", "space_group": "Pnma", "property": "band gap and magnetic moments under pressure", "method": {"name": "r²SCAN, from cells of slightly less and more volume with the shape and atoms relaxed, at 0 K", "program": "dft", "known_error": "In our tests of r²SCAN on nine mostly stiff crystals without moments, the gap's dE/d ln V was on average 1.0 eV from the measured one and its dE/dP 7 meV per GPa, though a soft crystal's error per GPa can be many times that, and those tests say nothing of a magnet's slopes."}, "notes": ["The remaining notes are on the crystal's structure and ground state.", "r²SCAN can make the volume of a compound of divalent Eu 5% too small.", "r²SCAN puts europium's filled 4f states too high, so the real gap may be much wider than r²SCAN's.", "r²SCAN can choose the wrong magnetic order, or give one to a crystal that really has none."], "caution": "The crystal's structure or ground state is in some doubt; see the notes after the results.", "structure": {"cell": {"a": 9.891, "b": 3.322, "c": 11.713}, "sites": [["Eu", "4c", 0.2468, 0.25, 0.151], ["Lu", "4c", 0.0749, 0.25, 0.3882], ["Lu", "4c", 0.0784, 0.25, 0.8908], ["O", "4c", 0.077, 0.25, 0.5768], ["O", "4c", 0.2899, 0.25, 0.8285], ["O", "4c", 0.3756, 0.25, 0.5209], ["O", "4c", 0.4824, 0.25, 0.2832]], "relaxed_in": "r²SCAN", "starting_structure": "a calculated one from the Materials Project"}, "values": {"gap_slope_with_pressure_meV_per_GPa": -17.9, "gap_slope_with_log_volume_eV": 2.37, "least_direct_gap_slope_with_log_volume_eV": 2.37, "log_moment_slope_with_log_volume": 0.03, "hydrostatic_bulk_modulus_GPa": 133}, "ground_state": {"method": "r²SCAN", "program": "dft", "energy_above_hull_meV_per_atom": 0, "band_gap_eV": 0.33, "magnetic_order": "antiferromagnetic", "kind_of_order_is_decided_in_this_method": false}, "notes_on_the_results": {"notes": ["With 1% less and more volume (steps of 0.01 in ln V), and the shape and atoms relaxed, in the same magnetic order, the pressure changes by +1.35 and −1.31 GPa, which is a bulk modulus of 133 GPa. Each 1% of volume changes a by 0.47%, b by 0.23% and c by 0.30%.", "The r²SCAN gap changes by −24 meV when squeezed and by +24 meV when stretched, so dE/d ln V is 2.37 eV and dE/dP is −17.9 meV per GPa.", "The gap stays direct, so the least direct gap has nearly the same slope.", "The integral of the spin density's size, which is 1.02 μB per atom, changes by −0.03% when squeezed and by +0.03% when stretched, so d ln m/d ln V is 0.03.", "The remaining notes are on the crystal's structure and ground state.", "The magnetic order is undecided, since the lowest states are too close to rank with confidence.", "The gap depends on the order: in r²SCAN and on the same k-points, another state, with a net moment of 7.0 μB per formula unit, has a gap that is 0.11 eV narrower."]}, "run_times": {"this_property": ["r²SCAN relaxation in a fixed cell, 6 runs (28 atoms, 108 k-points, spin-polarised): from 60 s (2 steps) to 5.9 min (5 steps) on 16 vCPUs, summing to 15 min.", "r²SCAN single point with band energies, 3 runs (28 atoms, 108 k-points, bands at 36 k-points, spin-polarised): 43 s to 2.1 min each on 16 vCPUs, summing to 4.3 min.", "Together these used 5.3 vCPU-hours."]}}